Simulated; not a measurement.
{"title": "The resistivity that dilute Ru adds to Nb", "method": "Plane-wave PAW DFT in our DFT code, at 570 eV with a Fermi–Dirac smearing of 0.1 eV. In a small cell of 64 sites, r²SCAN relaxed each defect from one or more shaken starts with no symmetry, and the lowest end was searched for lower electronic and magnetic states in each functional but LAK, which is run without spin, and only where r²SCAN finds no moment. A moment that gains under 0.01 eV is dropped. That form, and up to two within 0.2 eV of it, were then relaxed with their symmetry held in a large cell of 216 sites at the crystal's own lattice, which chose between them. The resistivity is that of a lone defect in the infinite metal, to all orders in the large cell's self-consistent potential (on 4×4×4 k-points), and is averaged over its equivalent sites and orientations. One at.% is one defect for each 100 of the crystal's atoms. PBEsol, RPBE and LAK take the same structure, scaled to their own volume of the crystal. It's the cold, dilute limit, with no phonons, clusters or Kondo effect, and with no spin–orbit coupling unless that is named.", "our tests": "In our r²SCAN tests on about ten symmetric defects in six good metals, a denser mesh or a smearing of 0.04 eV changed the resistivity by at most 2%, and a cell of half the size by at most 4% (or 5% for one very weak scatterer). On 28 impurities' places, about twice as many fresh starts of the same kinds found nothing lower by more than about 0.01 eV, but other kinds of start often did. The functionals' spread is no bound on the error. Where H, B, C, N, O, F, P, S, Cl or Ar stands for a host atom, it was also searched from farther off that site. That found a lower form or pair at about one site in five, as their records say. Other guests had that search only in a few roomy hosts. About 600 of the searched sites also had a wider search in VASP, which led to a still lower form or pair at about 4% of them, so some of the rest probably have one too.", "lab check": "This method passed its lab check on elemental metals. The main method differed from the measured residual resistivities of 67 solutes and vacancies, in 12 elemental metals, by 30% on average, where our limit for passing is 35%. The 6 vacancies were off by a factor of 1.6 on average (5 too high), and the 12 solutes in cobalt by a factor of 1.6 on average (11 too low). The worst was a magnetic solute, too low by a factor of 4.9 in r²SCAN, but within a quarter in three other functionals. The main method differed from 6 less certain values, among them Ru's only two, by a factor of 2.3 on average. We found no measurement for Rh, Ir or a compound.", "host": {"formula": "Nb", "structure": "bcc", "space group": "Im-3m (229)", "a, b and c in r²SCAN, Å": [3.304, 3.304, 3.304]}, "defects": [{"defect": "Ru on the Nb site", "the added resistivity in the dilute limit, in µΩ·cm per at.%, as a mean over directions": {"r²SCAN": 1.5, "PBEsol": 1.45, "RPBE": 1.5, "LAK": 1.6}, "the methods' range, as % of their mean": 10, "that resistivity from the small cell, in r²SCAN": {"relaxed": 1.62, "with the host's atoms left on their sites": 1.21}, "the relaxed defect, in r²SCAN": {"nearest atoms' distances from it, Å (and those of their sites in the perfect crystal)": ["8 Nb at 2.80 (2.86)", "6 Nb at 3.30 (3.30)"], "largest move of a host atom, Å": 0.06, "swelling of the crystal at a fixed number of sites, Å³, from the stress": -5.8, "Bader charge, e": -1.48}, "search": {"starts": 1}}], "series": ["The resistivity of Ru in place of an atom in conductors for wiring", "The resistivity of foreign atoms on the Nb site of Nb"], "structures, in r²SCAN": {"crystal": {"primitive vectors, Å": [[-1.6522, 1.6522, 1.6522], [1.6522, -1.6522, 1.6522], [1.6522, 1.6522, -1.6522]], "atoms, Å": ["Nb 0 0 0"], "supercell, in primitive vectors": [[6, 0, 0], [0, 6, 0], [0, 0, 6]]}, "Ru on the Nb site": {"place in the crystal, Å": [0.0, 0.0, 0.0], "nearest atoms, from there": ["Ru 0 0 0", "Nb 1.618 1.618 -1.618", "Nb -1.618 -1.618 1.618", "Nb 1.618 -1.618 1.618", "Nb -1.618 1.618 -1.618", "Nb -1.618 1.618 1.618", "Nb 1.618 1.618 1.618", "Nb 1.618 -1.618 -1.618", "Nb -1.618 -1.618 -1.618", "Nb 3.304 0 0", "Nb -3.304 0 0", "Nb 0 3.304 0", "Nb 0 0 3.304", "Nb 0 -3.304 0", "Nb 0 0 -3.304", "Nb 0 -3.295 3.295", "Nb 0 3.295 -3.295", "Nb -3.295 0 3.295", "Nb 3.295 3.295 0", "Nb 3.295 0 3.295", "Nb -3.295 3.295 0", "Nb 0 3.295 3.295", "Nb 0 -3.295 -3.295", "Nb 3.295 0 -3.295", "Nb 3.295 -3.295 0", "Nb -3.295 0 -3.295", "Nb -3.295 -3.295 0"]}}, "run_times": ["r²SCAN relaxation of the perfect crystal in our DFT code (1 atoms): 4 s on 8 vCPUs (AMD EPYC).", "r²SCAN relaxations from several starts, without symmetry, in our DFT code (64 atoms): 503 s on 16 vCPUs (AMD EPYC).", "r²SCAN search for lower electronic states in our DFT code (64 atoms): 292 s on 16 vCPUs (AMD EPYC).", "PBEsol stresses of the perfect crystal, for its volume, in our DFT code (1 atoms): 7 s on 8 vCPUs (AMD EPYC).", "PBEsol search for lower electronic states in our DFT code (64 atoms): 123 s on 16 vCPUs (AMD EPYC).", "RPBE stresses of the perfect crystal, for its volume, in our DFT code (1 atoms): 7 s on 8 vCPUs (AMD EPYC).", "RPBE search for lower electronic states in our DFT code (64 atoms): 197 s on 16 vCPUs (AMD EPYC).", "r²SCAN relaxation in our DFT code (216 atoms): 145 s on 16 vCPUs (AMD EPYC).", "r²SCAN residual resistivity in our DFT code, 3 runs (64 to 216 atoms): 41 to 405 s each on 16 vCPUs (AMD EPYC).", "PBEsol residual resistivity in our DFT code (216 atoms): 300 s on 16 vCPUs (AMD EPYC).", "RPBE residual resistivity in our DFT code (216 atoms): 322 s on 16 vCPUs (AMD EPYC).", "LAK stresses of the perfect crystal, for its volume, in our DFT code (1 atoms): 10 s on 8 vCPUs (AMD EPYC).", "LAK residual resistivity in our DFT code (216 atoms): 379 s on 16 vCPUs (AMD EPYC).", "r²SCAN single point on the perfect supercell in our DFT code, 2 runs (64 to 216 atoms): 40 to 60 s each on 16 vCPUs (AMD EPYC, Intel Xeon).", "PBEsol single point on the perfect supercell in our DFT code (216 atoms): 57 s on 16 vCPUs (AMD EPYC).", "RPBE single point on the perfect supercell in our DFT code (216 atoms): 57 s on 16 vCPUs (AMD EPYC).", "r²SCAN stresses of the perfect crystal, for its volume, in our DFT code (1 atoms): 8 s on 8 vCPUs (AMD EPYC)."]}